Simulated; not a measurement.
{"formula": "Ho4O4(BO3)Cl", "space_group": "P2_1/c", "property": "orbital make-up of the electronic states", "method": {"name": "r²SCAN, with Löwdin's projections of the states", "program": "our DFT code", "known_error": "In our tests on 61 crystals, our DFT code and VASP agreed within 0.05 eV on a centre and 1 point on a share nine times in ten, but another choice of orbitals often changes a share by 10 to 60% of itself, and typically moves a centre by 0.1 eV, or by 0.3 for an early metal's d and 0.7 for a metal's p."}, "notes": ["Our DFT code projects the states on free atoms' orbitals, made orthogonal by Löwdin's method, and our own script averages over energy, so counts and shares are approximate.", "A shell's centre is the mean energy of the middle 80% of its filled states, over all its element's atoms, and its marks are the means around their 10% and 90% points. Its count includes its share of the bonds, so a formally empty shell has one too.", "What a shell has below the lowest energy that is counted, as in the 2s bands of N, O and F, is left out, so its count can be short.", "Energies are from the valence-band top, and states are counted down to −12 eV. A shell may have gaps between its marks, so its centre is a mean and needn't be a level. Weight in a distant band can pull a mark far out, and the centre too.", "The shares of the highest filled and the lowest empty state are means over any states that are degenerate with them. Those within 0.3 eV can differ, since a flatter band nearby can outweigh that state.", "The rest of the states lies in shells that aren't named, such as most elements' outer s, or in no orbital, as between the atoms. Most metals' empty p shells aren't projected on, so their neighbours' counts and shares take in part of that weight.", "The d shell of Ho is wide enough to take in part of the neighbours' states, so its weight in the filled states can be too high.", "The remaining notes are on the crystal's structure and ground state.", "Ho is calculated as trivalent, with its 4f electrons held in the core, so their moment and levels are left out. Its PAW file is pslibrary's, regenerated with an added f projector that was set by agreement with VASP.", "The gap in r²SCAN is usually too narrow, but the 4f levels that are left out, above all Pr's and Tb's, can really lie inside a wide gap, and make the real one narrower still."], "values": {"filled_shells": {"Ho 5d": {"electrons_per_atom": 1.2, "centre_eV": -2.32, "lower_mark_eV": -4.3, "upper_mark_eV": -0.9}, "B 2p": {"electrons_per_atom": 1.0, "centre_eV": -4.65, "lower_mark_eV": -5.2, "upper_mark_eV": -3.5}, "O 2p": {"electrons_per_atom": 4.9, "centre_eV": -1.95, "lower_mark_eV": -4.8, "upper_mark_eV": -0.4}, "Cl 3p": {"electrons_per_atom": 5.5, "centre_eV": -2.02, "lower_mark_eV": -3.2, "upper_mark_eV": -0.7}}, "shares_within_0.3_eV_of_the_valence_band_top_percent": {"O 2p": 90, "Cl 3p": 5, "Ho 5d": 3, "the rest": 2}, "shares_within_0.3_eV_of_the_conduction_band_bottom_percent": {"Ho 5d": 74, "O 2p": 15, "B 2p": 4, "the rest": 7}, "shares_of_the_highest_filled_state_percent": {"O 2p": 89, "Cl 3p": 8, "Ho 5d": 2, "the rest": 2}, "shares_of_the_lowest_empty_state_percent": {"Ho 5d": 75, "O 2p": 15, "B 2p": 3, "the rest": 7}}, "structure": {"cell": {"a": 8.517, "b": 7.958, "c": 12.129, "beta": 119.74}, "sites": [["Ho", "4e", 0.0701, 0.14, 0.4197], ["Ho", "4e", 0.0742, 0.6172, 0.4079], ["Ho", "4e", 0.2967, 0.124, 0.7785], ["Ho", "4e", 0.319, 0.6141, 0.7795], ["B", "4e", 0.369, 0.1317, 0.0864], ["O", "4e", 0.0395, 0.1222, 0.5971], ["O", "4e", 0.075, 0.6209, 0.5928], ["O", "4e", 0.1802, 0.1176, 0.2827], ["O", "4e", 0.1891, 0.6377, 0.2731], ["O", "4e", 0.273, 0.1096, 0.957], ["O", "4e", 0.384, 0.2086, 0.6329], ["O", "4e", 0.4385, 0.5015, 0.6671], ["Cl", "4e", 0.383, 0.6534, 0.0318]], "relaxed_in": "r²SCAN", "starting_structure": "a calculated one from the Materials Project"}, "ground_state": {"method": "r²SCAN", "program": "our DFT code", "energy_above_hull_meV_per_atom": 0, "magnetic_order_without_4f_moments": "none"}, "run_times": {"this_property": ["Our DFT code, r²SCAN single point with density of states (52 atoms, 36 k-points, 294-point k-mesh for the density of states): 3.0 min on 16 vCPUs (AMD EPYC)."]}}